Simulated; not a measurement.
{"formula": "LaCuO2", "space_group": "R-3m", "property": "point defect", "of": {"defect": "La vacancy"}, "method": {"name": "HSE06 supercell at one k-point, with the atoms held where r²SCAN left them after a search in PBEsol, and corrected for its size", "program": "VASP 6.6.1, with our DFT code for the band gap and the permittivities, and pydefect 0.10.1 for the correction", "known_error": "This sort of defect wasn't checked systematically, but donors' levels deeper than 0.1 eV were 0.3 eV from measured ones on average, and anion vacancies' 0.5 eV."}, "notes": ["Charges from +1 to −3 were calculated, in a supercell of 48 atoms whose images lie 9.8 Å apart. There, at one mean-value k-point, away from Γ, VASP relaxed 23 defect structures with PBEsol, and then, with r²SCAN, the best at each charge that the defect held. A relaxation stops, often at its first step in the second functional, once it is predicted to gain under 4 meV more in the first or 8 meV in the second, and that gain is counted. One that runs out of steps may have up to 50 meV left. The size correction (after Kumagai and Oba) uses a static permittivity of 8.3 to 14.2 by axis.", "The remaining notes are on the crystal's structure and ground state.", "r²SCAN binds monovalent Cu in oxides too weakly against divalent Cu and the metal, by about 0.1 eV for each Cu atom in our test against measurement. So it makes Cu₂O unstable against CuO and Cu, though the real one is stable.", "r²SCAN puts Cu's and Ag's filled d levels too high, so such a compound's gap is typically 0.8 to 1.5 eV too narrow, and can close."], "caution": "Some of these results are doubtful; see the notes after them.", "values": {"stable_charges": null, "transition_levels": null}, "structure": {"cell": {"a": 3.853, "c": 16.889}, "sites": [["La", "3a", 0, 0, 0], ["Cu", "3b", 0, 0, 0.5], ["O", "6c", 0, 0, 0.3937]], "relaxed_in": "r²SCAN", "starting_structure": "a measured one from the Crystallography Open Database"}, "ground_state": {"method": "r²SCAN", "program": "our DFT code", "energy_above_hull_meV_per_atom": 19, "magnetic_order": "none"}, "notes_on_the_results": {"notes": ["VASP then ran HSE06 on five of the defect's structures and on the perfect cell, with the atoms held. Those are the states that were stable in r²SCAN or might become so, and the hybrid hasn't tested any other charge. The valence-band top is the perfect cell's highest level, moved by r²SCAN's step from its k-point to the true top, and the gap of 3.9 eV is HSE06's by our DFT code.", "Its levels in HSE06 aren't settled, since not every run finished soundly.", "Counting from the valence-band top, the study from r²SCAN's energies, in the same gap, has (0/−1) not settled; (−1/−2) at 1.30 eV; (−2/−3) at 1.68 eV.", "These further numbers aren't settled. By HSE06's own states, at −1, −2 and −3, (−1/−2) lies 0.55 eV above the valence-band top, and (−2/−3) lies 1.16 eV above the valence-band top."]}, "run_times": {"this_property": ["Our DFT code, r²SCAN single point (4 atoms, 196 k-points): 6 s on 4 vCPUs (AMD EPYC).", "Our DFT code, HSE06 single point with band energies (4 atoms, 196 k-points, bands at 1 k-point): 17 s on 16 vCPUs (AMD EPYC).", "Our DFT code, r²SCAN single point with band energies (4 atoms, 256 k-points, bands at 4 k-points): 6 s on 4 vCPUs (AMD EPYC).", "Our DFT code, r²SCAN DFPT Γ-point phonons, permittivity and Born charges with their ground state (4 atoms, 196 k-points, further k-points of its own for the field's response): 22 s on 4 vCPUs (AMD EPYC).", "pydefect, finite-size charge corrections, 34 runs: 2 to 4 s each on 4 vCPUs (AMD EPYC), summing to 84 s.", "Its runs, timed or not, include those on the perfect crystal, and the semilocal search for the defect's structures."]}}